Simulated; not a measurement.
{"subject": "Diffusion of one Al adatom on monolayer WS₂ under 3% of biaxial tension", "series": ["Adatoms on monolayer WS₂ under 3% of biaxial tension, in which the adatom changes", "Al adatoms on monolayer WS₂, under strain, in which the biaxial strain changes"], "substrate": "The cell has W₁₆S₃₂ and one adatom, in 13.06 × 13.06 Å at 60°, and is 18.6 Å high. The sheet is free-standing, with no atom held, and its unstrained r²SCAN+rVV10 lattice constant is 3.170 Å. The clean slab was relaxed in each semilocal method, also from one random shake, which found nothing lower by over 0.02 eV.", "method": {"r²SCAN+rVV10": "Plane-wave PAW in our DFT code, with a cutoff of 450 eV (the middle of a smooth one), 2 × 2 k-points centred on Γ, Gaussian smearing of 0.01 eV extrapolated to zero, and a dipole correction. Spin is collinear, with a free moment. Each site and saddle is converged to 0.03 eV/Å on DFT's own forces, and each saddle's DFT curvature along its path is negative or nearly zero, unless a doubt says otherwise. Forces had an SCF tolerance of 1e-6 eV an atom, which is looser than the default. Each energy had the default, and the program's search for lower electronic states.", "rev-vdW-DF2": "Converged in the same way at its own lattice constant (+0.1%), with a cutoff of 420 eV. Its points began at r²SCAN+rVV10's, and it had no search of its own for other sites or paths.", "PBEsol": "Converged in the same way at its own lattice constant (-0.8%), with a cutoff of 420 eV. Its points began at r²SCAN+rVV10's, and it had no search of its own for other sites or paths.", "HSE06+D3(BJ)": "Single points on r²SCAN+rVV10's structures, at 420 eV, with the search for lower electronic states. D3 has its published weights, under which its coefficients can jump along a path, so the barriers are HSE06's without it. Only each route's highest saddle was repeated.", "search": "The learned potential PET-MAD-S v1.6.0, corrected to this case's 17 r²SCAN+rVV10 points, proposed the structures. From 6 unlike places it found 2 sites and traced 2 paths between sites. Exchange with the surface's atoms isn't covered. Every energy here is DFT's, but which sites a saddle joins, and the stability of each point in other directions, rest on that corrected potential.", "left_out": "The energies have no zero-point or thermal part, and no spin–orbit coupling. The cell is neutral, and the surface has no defects but those named."}, "known_errors": ["Against 87 measured barriers on flat faces, mostly of metals, r²SCAN+rVV10's median error is 26% (0.08 eV), more often too high than too low, which misses our mark of 20%. Between cases that share an adatom or a substrate and differ by over 0.1 eV, it has the right order in 169 of 186 pairs, with a mean error of 47% of the mean difference. The measurements have errors too, and those of different laboratories sometimes differ severalfold. Only 9 of them aren't on metals (Ge(001), Si(001), TiO2(110), graphene), and there the median error is 31% (0.09 eV), or 26% in PBEsol.", "Against 26 measured adsorption energies of metal atoms, nearly all on metals, r²SCAN+rVV10's median error is 26% (0.53 eV; always guessing the measured median gives 15%), and it binds too strongly in 21. That misses our mark of 10%.", "A harder search from other starts, begun on another potential, was made for 10 random cases of this sort. It changed 1 of 8 barriers by over 0.03 eV (+0.03 eV), and 1 more had a value in only one of the searches. Rearranged structures are only met by chance, and it met one over 0.1 eV below the usual search's lowest in none of those cases. In one its lowest site was 0.4 eV (15%) higher.", "In 5 random cases on sheets, a wider cell changed barriers by a mean of 0.01 eV (2% of their mean size) and at most 0.02 eV, and adsorption energies by a mean of 0.03 eV (1% of their mean size) and at most 0.08 eV. In 1 case the larger cell gave no barrier."], "meanings": "An adsorption energy is from the clean slab and the free atom, and is negative where the atom binds. A barrier for hopping is the highest saddle on the lowest route that was found from the adatom's lowest site to a copy of it, less that site's energy. A structure counts as rearranged, and not as a site, if an atom of the slab has left its place, or if the adatom lies over 2 Å below where it would touch the slab from above (by covalent radii).", "doubts": ["Some of these results are doubtful; see the notes after them."], "energies_eV": {"barrier for hopping, in the easiest direction": {"r²SCAN+rVV10": 0.28, "rev-vdW-DF2": 0.246, "PBEsol": 0.301, "HSE06": 0.271}, "adsorption energy": {"r²SCAN+rVV10": -1.467, "rev-vdW-DF2": -1.449, "PBEsol": -1.56, "HSE06+D3(BJ)": -1.637}}, "agreement_between_methods": ["The barrier for hopping spans 0.055 eV among these 4 methods, or 20% of their mean size.", "The adsorption energy spans 0.188 eV among these 4 methods, or 12% of their mean size.", "They agree on the sign of each energy that more than one of them gives."], "second_code": "r²SCAN+rVV10 single points in VASP, on our DFT code's structures in that functional, at 600 eV and with its own PAW datasets, put the barrier for hopping in the easiest direction at 0.281 eV. That is +0.001 eV (+0%) from our DFT code's, and VASP's largest force on a free atom is 0.04 eV/Å.", "rates_per_second": {"about": "At 25, 100, 250 and 400 °C, for crossing one copy of that saddle from the site that its barrier counts from, by transition-state theory with no tunnelling or recrossing. Every method takes r²SCAN+rVV10's prefactors, which treat the adatom alone, on a held slab, as a quantum harmonic oscillator. The prefactors haven't been checked against measurements, and an error of 0.1 eV in a barrier changes a rate 49-fold at 25 °C and 5.6-fold at 400 °C.", "hopping, in the easiest direction": {"prefactor": "4.5e12, 4.4e12, 4.4e12, 4.4e12 (from vibrations of 4.0, 4.0 and 5.7 THz at the site, and 3.7 and 5.5 THz across the saddle)", "r²SCAN+rVV10": "8.3e7, 7.3e8, 8.9e9, 3.5e10", "rev-vdW-DF2": "3.1e8, 2.1e9, 1.9e10, 6.3e10", "PBEsol": "3.7e7, 3.8e8, 5.6e9, 2.5e10", "HSE06": "1.2e8, 9.7e8, 1.1e10, 4.1e10", "fastest_over_slowest": "8.5, 5.5, 3.4, 2.6"}}, "routes_in_r²SCAN+rVV10": {"barrier for hopping, in the easiest direction": "Routes of this height span the whole plane. On the corrected potential one of them has 2 moves, of 1.9 and 1.9 Å, and advances by (-3.3, 0.0) Å."}, "sites_and_saddles_in_r²SCAN+rVV10": {"lowest site": {"place": "the site above W", "nearest_neighbours_A": "3 S at 2.61, 1 W at 3.28", "height_over_the_clean_slab's_outermost_atom_A": 1.76, "most_displaced_atom_of_the_slab": "S, by 0.03 Å", "adatom's_Bader_charge_e": 0.97, "adatom's_Hirshfeld_moment_muB": -0.01, "cell's_moment_muB": 1.0, "atoms_around_the_adatom_A": "Al 0.00 0.00 0.00; S 1.66 0.96 -1.76; S 0.00 -1.92 -1.76; S -1.66 0.96 -1.76; W 0.00 0.00 -3.28; S 3.29 -1.90 -1.76; S 0.00 3.79 -1.76; S -3.29 -1.90 -1.76"}, "saddle of the hop": {"energy_over_the_lowest_site_eV": 0.28, "place": "0.6 Å from a hexagon's centre", "nearest_neighbours_A": "2 S at 2.57, 1 S at 3.10, 1 W at 3.69", "height_over_the_clean_slab's_outermost_atom_A": 1.92, "most_displaced_atom_of_the_slab": "W, by 0.04 Å", "adatom's_Bader_charge_e": 0.93, "adatom's_Hirshfeld_moment_muB": 0.0, "cell's_moment_muB": 1.0, "adatom's_rough_share_of_the_motion_along_the_path": 0.97, "atoms_around_the_adatom_A": "Al 0.00 0.00 0.00; S 1.14 -1.25 -1.94; S -0.51 1.62 -1.94; S -2.13 -1.23 -1.90; W 1.16 0.67 -3.44; S 2.78 1.61 -1.91; W -0.51 -2.18 -3.45; W -2.14 0.65 -3.45"}, "other site 1": {"energy_over_the_lowest_site_eV": 0.249, "place": "a hexagon's centre", "nearest_neighbours_A": "3 S at 2.65, 3 W at 3.87", "height_over_the_clean_slab's_outermost_atom_A": 1.85, "most_displaced_atom_of_the_slab": "W, by 0.03 Å", "adatom's_Bader_charge_e": 0.96, "adatom's_Hirshfeld_moment_muB": 0.0, "cell's_moment_muB": 1.0, "atoms_around_the_adatom_A": "Al 0.00 0.00 0.00; S 1.64 -0.95 -1.85; S 0.00 1.89 -1.85; S -1.64 -0.95 -1.85; W 1.64 0.95 -3.37; W -1.65 0.95 -3.37; W 0.00 -1.90 -3.37"}}, "clean_surface": {"band_edges_on_a_Γ_centred_3x3_mesh_from_the_vacuum_eV": {"r²SCAN+rVV10": [-5.75, -4.52], "HSE06+D3(BJ)": [-5.95, -4.36]}, "the_same_at_the_k_points_of_the_adatom's_runs,_which_can_miss_the_edges": {"r²SCAN+rVV10": [-5.75, -4.23], "HSE06+D3(BJ)": [-5.95, -4.04]}}, "free_atom": {"moment_muB": {"r²SCAN+rVV10": 1.0, "rev-vdW-DF2": 1.0, "PBEsol": 1.0, "HSE06+D3(BJ)": 1.0}}, "notes_on_the_results": {"doubts": ["For the saddle of the hop, the program warned in r²SCAN+rVV10 that it couldn't confirm the electronic state as the lowest.", "In r²SCAN+rVV10 the lowest site, saddle of the hop and other site 1 have partly filled or nearly touching levels, so the energy and moment there may depend on the cell and the k-mesh, and no polaron was sought.", "For the lowest site and saddle of the hop, the program warned in HSE06+D3(BJ) of excitonic instability.", "For the lowest site and saddle of the hop, the program warned in HSE06+D3(BJ) that the state's uneven filling of the k-points may be an artefact of exact exchange.", "In HSE06+D3(BJ) the lowest site and saddle of the hop have partly filled or nearly touching levels, so the energy and moment there may depend on the cell and the k-mesh, and no polaron was sought."]}, "run_times": ["r²SCAN+rVV10 scan of a sheet's lattice constant in our DFT code (3 atoms): 13 s on 8 vCPUs (AMD EPYC).", "r²SCAN+rVV10 relaxation of a clean slab in our DFT code (48 atoms): 110 s on 16 vCPUs (AMD EPYC).", "search for sites and paths on the learned potential PET-MAD-S v1.6.0 (49 atoms): 86 s on 8 vCPUs (Intel Xeon).", "r²SCAN+rVV10 single points that steer the search in our DFT code, 4 runs (49 atoms): 13 to 19 s each on one H100.", "search for sites and paths on the learned potential PET-MAD-S v1.6.0, corrected to the DFT points so far, 2 runs (49 atoms): 106 to 116 s each on 8 vCPUs (AMD EPYC).", "r²SCAN+rVV10 points that settle a minimum, and its search for lower states, in our DFT code, 2 runs (49 atoms): 34 to 53 s each on one H100.", "r²SCAN+rVV10 points that settle a saddle, and its search for lower states, in our DFT code (49 atoms): 45 s on one H100.", "r²SCAN+rVV10 single point of a clean slab, with the search for lower states, in our DFT code (48 atoms): 198 s on 16 vCPUs (Intel Xeon).", "r²SCAN+rVV10 states of a free atom in our DFT code (1 atoms): 222 s on 8 vCPUs (AMD EPYC).", "r²SCAN+rVV10 single point of a clean slab, for its band edges, in our DFT code (48 atoms): 8 s on one H100.", "r²SCAN+rVV10 single points for the adatom's vibrations in our DFT code, 2 runs (49 atoms): 23 to 31 s each on one H100.", "rev-vdW-DF2 scan of a sheet's lattice constant in our DFT code (3 atoms): 23 s on 8 vCPUs (AMD EPYC).", "rev-vdW-DF2 relaxation of a clean slab in our DFT code, 2 runs (48 atoms): 14 to 92 s each on 16 vCPUs (AMD EPYC, AMD EPYC 9755).", "rev-vdW-DF2 single point of a clean slab, with the search for lower states, in our DFT code (48 atoms): 46 s on 16 vCPUs (AMD EPYC).", "rev-vdW-DF2 states of a free atom in our DFT code (1 atoms): 147 s on 8 vCPUs (AMD EPYC).", "rev-vdW-DF2 points that settle a minimum, and its search for lower states, in our DFT code, 2 runs (49 atoms): 31 s each on one H100.", "rev-vdW-DF2 points that settle a saddle, and its search for lower states, in our DFT code (49 atoms): 28 s on one H100.", "PBEsol scan of a sheet's lattice constant in our DFT code (3 atoms): 12 s on 8 vCPUs (AMD EPYC).", "PBEsol relaxation of a clean slab in our DFT code, 2 runs (48 atoms): 10 to 62 s each on 16 vCPUs (AMD EPYC, AMD EPYC 9755).", "PBEsol single point of a clean slab, with the search for lower states, in our DFT code (48 atoms): 61 s on 16 vCPUs (Intel Xeon).", "PBEsol states of a free atom in our DFT code (1 atoms): 65 s on 8 vCPUs (AMD EPYC).", "PBEsol points that settle a minimum, and its search for lower states, in our DFT code, 2 runs (49 atoms): 25 to 44 s each on one H100.", "PBEsol points that settle a saddle, and its search for lower states, in our DFT code (49 atoms): 26 s on one H100.", "HSE06+D3(BJ) single point of a clean slab, with the search for lower states, in our DFT code (48 atoms): 33 s on one H100.", "HSE06+D3(BJ) states of a free atom in our DFT code (1 atoms): 56 s on 8 vCPUs (AMD EPYC).", "HSE06+D3(BJ) single point of a clean slab, for its band edges, in our DFT code (48 atoms): 16 s on one H100.", "HSE06+D3(BJ) single points, with the search for lower states, in our DFT code (49 atoms): 86 s on one H100."]}